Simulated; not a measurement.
{"material": "amorphous SiO₂/largely crystalline HfO₂ with an oxide layer of 50% Bi and 50% Rb", "family": "dipole layers between amorphous silica and largely crystalline hafnia", "design": {"dopant": "Rb", "codopant": "Bi", "share": 50}, "added_cations_1e14_per_cm2": {"Bi": 3.63, "Rb": 3.63}, "method": "Learned potentials made this structure. NEP89 quenched the two films, and PET-MAD relaxed them, and then, with every mass set to 25 u, melted the middle of the stack at 5000 K, held it at 3200 K for 4.5 ps, cooled it to 1400 K in 9 ps and then to 100 K, and relaxed it. r²SCAN at 500 eV (PAW, Γ point, dipole correction) then relaxed it for up to 12 steps, towards 0.12 eV/Å. Atoms tagged 0 stayed where the potentials put them, and those tagged 2 moved as one body. The undoped stacks' and crystalline oxides' values were calculated beforehand in the DFT code, with the same PAW files. A threshold shift is the vacuum step of a blank, which is the same stack with a layer of HfO₂, less this stack's.", "check_against_measurements": "This method missed its check: for six elements, differences between mean shifts were 0.32 V off, where 0.25 was allowed and predicting no change gives 0.44. That supports a large change's direction, and not its size. The other quantities are unchecked. No measured shift was compared for Bi. No measured shift was compared for Rb.", "limits": "There is no silicon channel, gate metal or fixed charge, and the layer was put at the interface by hand. The potentials have no explicit long-range electrostatics. PET-MAD's energies favour large dipoles more than r²SCAN's do, so it probably exaggerates differences between layers. The slab's free faces can set its gap. The melt's height is fixed by an assumed volume for each oxide, which the added thickness mostly repeats.", "note": "This is one small glass. Its step scatters from glass to glass by 0.6 to 1.2 V, depending on the layer, so only the mean of many is a prediction. A state's shares are as the DFT code divides it among the atoms, and another division would give other shares.", "zero_of_the_shifts": "The blank only adds HfO₂ to HfO₂, which should shift nothing, yet its vacuum step lies 0.26 ± 0.05 V from that of the stack with no layer, for an unknown cause. So the zero of these shifts is unsure by about that much, and those from the blank were mostly more negative than the measured ones.", "threshold_shift_of_all_cells_V": {"mean": -1.422, "standard_error": 0.084, "cells": 125, "mean_from_the_stack_with_no_layer": -1.171}, "r2SCAN": {"vacuum_step_hafnia_less_silica_eV": -0.979, "slab_gap_eV": 3.731, "highest_filled_state_shares": {"O": 0.84, "Si": 0.02, "Hf": 0.02, "Rb": 0.01, "Bi": 0.11}, "lowest_empty_state_shares": {"O": 0.4, "Si": 0.0, "Hf": 0.54, "Rb": 0.01, "Bi": 0.04}, "threshold_shift_V": -0.311, "largest_force_left_eV_per_angstrom": 0.081, "dopants": {"Bi": {"effective_coordination_number": 3.86, "oxygen_bond_angstrom": 2.223, "share_of_its_oxygens_on_Si": 0.4, "share_of_its_oxygens_on_Hf": 0.6}, "Rb": {"effective_coordination_number": 5.98, "oxygen_bond_angstrom": 2.952, "share_of_its_oxygens_on_Si": 0.67, "share_of_its_oxygens_on_Hf": 0.33}}, "Si_O_Si_bridges": 43, "oxygens_on_one_Si": 10, "O_O_bonds": 0}, "structure_from_the_learned_potentials": {"cell_angstrom": [10.5, 10.5, 30.0], "elements": "O Si O Si O O O Si Si Si Si O O O O O O O Si O O O O O O O O Si Si O O O Si Si Si Si O O O O O Si O Si Si O O Si O O O Si Si Si O O Si O O O O O O O O O O Si Si O O Si O O O Hf Hf O O O O Hf Hf O O Hf O O O Hf Hf O Hf O O O O O O Hf Hf Hf O Hf Hf O O O O O O O O O Hf Hf Hf O O O O Hf Hf O O O Hf O O Hf O Hf Hf O Hf O O O O Hf O O O O O O Rb Rb O O O Bi O O O Rb Bi Bi Rb Bi", "tags": "0001110010001000011100110010001011000011000011100001111111001111101111101221112211222212211111211122221112111111111222212222221111212121221222221111111111111111", "positions_angstrom": [[5.39, 8.342, 6.033], [2.246, 3.444, 6.116], [2.34, 6.485, 8.101], [3.589, 8.88, 11.21], [9.1, 5.195, 10.919], [3.336, 10.458, 14.392], [1.194, 2.421, 5.399], [0.856, 8.887, 6.615], [7.791, 4.396, 10.296], [4.861, 2.137, 6.731], [2.404, 6.354, 6.472], [0.125, 1.775, 7.724], [9.624, 9.387, 10.59], [1.341, 10.381, 6.178], [5.27, 7.155, 8.348], [6.27, 3.005, 6.743], [5.158, 4.375, 8.591], [3.322, 3.715, 10.236], [1.852, 1.058, 11.297], [5.963, 10.066, 13.361], [3.773, 2.955, 5.824], [7.704, 4.504, 8.627], [8.578, 10.104, 12.838], [3.534, 4.641, 12.75], [3.962, 6.274, 6.103], [1.108, 8.76, 8.212], [2.512, 7.971, 10.365], [6.443, 4.4, 7.596], [5.823, 9.786, 6.646], [7.312, 9.922, 6.057], [7.329, 0.284, 10.352], [1.628, 7.661, 5.876], [1.403, 1.889, 17.142], [6.993, 1.749, 10.918], [0.986, 2.712, 8.704], [5.941, 8.342, 9.204], [6.418, 5.698, 6.604], [5.719, 9.681, 8.275], [2.997, 10.413, 11.151], [0.275, 8.595, 12.986], [4.353, 1.982, 8.282], [0.433, 1.247, 6.22], [5.031, 0.62, 6.173], [8.786, 10.09, 6.61], [10.018, 9.708, 12.166], [5.054, 8.615, 10.532], [3.884, 8.514, 12.786], [1.553, 7.498, 9.114], [9.752, 8.802, 6.347], [9.444, 0.815, 5.758], [1.853, 4.984, 5.781], [2.626, 3.865, 11.694], [0.126, 5.131, 10.389], [4.575, 9.478, 14.017], [0.5, 0.544, 12.045], [2.29, 2.351, 12.203], [7.338, 0.46, 13.56], [5.543, 2.332, 10.48], [0.121, 3.906, 9.351], [8.699, 10.322, 8.226], [7.515, 8.286, 9.569], [2.588, 0.753, 17.387], [1.919, 3.403, 17.221], [0.389, 6.597, 9.773], [1.52, 1.683, 9.838], [2.088, 3.343, 7.715], [1.218, 4.741, 11.554], [8.344, 9.722, 9.671], [4.58, 3.11, 9.423], [8.132, 2.801, 10.468], [7.05, 1.727, 12.523], [5.295, 6.881, 6.746], [4.666, 1.073, 18.842], [7.759, 0.592, 24.597], [7.431, 9.342, 22.784], [2.422, 4.593, 18.851], [5.384, 2.573, 17.437], [3.526, 9.128, 19.035], [10.2, 0.597, 24.546], [4.902, 9.349, 22.587], [5.072, 8.772, 15.4], [0.208, 2.365, 20.384], [1.069, 4.092, 23.072], [2.508, 4.091, 24.599], [4.949, 7.597, 24.546], [8.905, 5.842, 24.172], [3.629, 0.361, 20.957], [7.759, 4.092, 24.601], [2.182, 2.342, 22.785], [10.012, 9.435, 20.473], [5.314, 5.768, 20.261], [0.941, 0.488, 20.972], [7.603, 2.385, 20.279], [5.963, 9.195, 18.301], [2.509, 0.591, 24.598], [6.578, 4.878, 11.237], [5.262, 1.004, 16.301], [9.048, 1.021, 20.369], [7.431, 2.344, 22.785], [3.654, 5.842, 24.174], [3.654, 9.341, 24.172], [6.319, 4.094, 23.074], [2.733, 8.752, 16.528], [10.047, 5.752, 20.43], [2.324, 0.247, 19.383], [2.181, 9.342, 22.784], [2.41, 2.432, 19.9], [5.829, 7.678, 20.856], [5.884, 6.21, 18.375], [1.004, 4.228, 20.889], [8.373, 8.985, 19.585], [6.105, 3.876, 20.93], [4.404, 3.713, 18.926], [0.737, 5.907, 18.809], [4.355, 2.231, 20.492], [1.068, 0.592, 23.073], [8.905, 2.343, 24.174], [10.2, 4.098, 24.543], [10.154, 2.349, 22.588], [8.285, 6.242, 19.742], [7.76, 7.592, 24.598], [1.069, 7.592, 23.07], [8.904, 9.342, 24.173], [2.509, 7.591, 24.597], [10.153, 9.352, 22.587], [10.152, 5.851, 22.587], [5.168, 9.56, 20.224], [0.283, 7.883, 16.422], [6.23, 0.821, 20.918], [1.55, 7.65, 17.796], [2.181, 5.841, 22.784], [4.451, 9.894, 17.063], [6.318, 7.592, 23.073], [0.853, 9.305, 18.94], [6.318, 0.592, 23.072], [9.12, 3.696, 20.281], [7.432, 5.842, 22.786], [10.2, 7.597, 24.543], [3.423, 5.796, 20.138], [3.654, 2.341, 24.174], [4.904, 2.348, 22.59], [4.949, 4.096, 24.545], [4.95, 0.594, 24.545], [4.902, 5.851, 22.589], [5.164, 4.057, 16.119], [2.876, 6.014, 17.397], [9.885, 2.614, 13.743], [8.61, 0.373, 17.264], [0.653, 1.371, 15.808], [5.8, 6.008, 14.128], [7.844, 1.055, 14.898], [5.598, 4.221, 13.265], [0.448, 1.641, 18.478], [7.11, 2.488, 18.402], [0.322, 7.599, 20.963], [7.47, 7.408, 12.506], [4.87, 6.125, 16.349], [7.672, 7.553, 18.228], [1.834, 6.56, 13.981], [1.366, 9.787, 15.143]]}, "structure_after_r2SCAN": {"cell_angstrom": [10.5, 10.5, 30.0], "elements": "O Si O Si O O O Si Si Si Si O O O O O O O Si O O O O O O O O Si Si O O O Si Si Si Si O O O O O Si O Si Si O O Si O O O Si Si Si O O Si O O O O O O O O O O Si Si O O Si O O O Hf Hf O O O O Hf Hf O O Hf O O O Hf Hf O Hf O O O O O O Hf Hf Hf O Hf Hf O O O O O O O O O Hf Hf Hf O O O O Hf Hf O O O Hf O O Hf O Hf Hf O Hf O O O O Hf O O O O O O Rb Rb O O O Bi O O O Rb Bi Bi Rb Bi", "tags": "0001110010001000011100110010001011000011000011100001111111001111101111101221112211222212211111211122221112111111111222212222221111212121221222221111111111111111", "positions_angstrom": [[5.39, 8.342, 6.033], [2.246, 3.444, 6.116], [2.34, 6.485, 8.101], [3.571, 8.874, 11.179], [9.112, 5.168, 10.934], [3.262, 10.34, 14.306], [1.194, 2.421, 5.399], [0.856, 8.887, 6.615], [7.794, 4.379, 10.297], [4.861, 2.137, 6.731], [2.404, 6.354, 6.472], [0.125, 1.775, 7.724], [9.588, 9.403, 10.609], [1.341, 10.381, 6.178], [5.27, 7.155, 8.348], [6.27, 3.005, 6.743], [5.158, 4.375, 8.591], [3.331, 3.737, 10.253], [1.841, 1.074, 11.3], [5.914, 10.042, 13.293], [3.773, 2.955, 5.824], [7.704, 4.504, 8.627], [8.562, 10.147, 12.895], [3.525, 4.648, 12.812], [3.962, 6.274, 6.103], [1.108, 8.76, 8.212], [2.51, 7.966, 10.344], [6.443, 4.4, 7.596], [5.823, 9.786, 6.646], [7.312, 9.922, 6.057], [7.298, 0.269, 10.33], [1.628, 7.661, 5.876], [1.207, 1.823, 16.819], [6.981, 1.749, 10.866], [0.986, 2.712, 8.704], [5.941, 8.342, 9.204], [6.418, 5.698, 6.604], [5.719, 9.681, 8.275], [2.964, 10.401, 11.164], [0.272, 8.648, 12.955], [4.353, 1.982, 8.282], [0.433, 1.247, 6.22], [5.031, 0.62, 6.173], [8.786, 10.09, 6.61], [9.977, 9.768, 12.166], [5.043, 8.637, 10.511], [3.875, 8.427, 12.72], [1.553, 7.498, 9.114], [9.752, 8.802, 6.347], [9.444, 0.815, 5.758], [1.853, 4.984, 5.781], [2.649, 3.878, 11.723], [0.132, 5.126, 10.391], [4.531, 9.405, 13.921], [0.46, 0.597, 12.026], [2.314, 2.352, 12.2], [7.251, 0.486, 13.526], [5.529, 2.319, 10.454], [0.121, 3.906, 9.351], [8.699, 10.322, 8.226], [7.515, 8.278, 9.554], [2.318, 0.595, 17.063], [1.831, 3.29, 16.921], [0.388, 6.594, 9.772], [1.535, 1.685, 9.83], [2.088, 3.343, 7.715], [1.226, 4.735, 11.553], [8.326, 9.721, 9.664], [4.571, 3.119, 9.423], [8.145, 2.773, 10.423], [7.012, 1.724, 12.465], [5.295, 6.881, 6.746], [4.396, 0.959, 18.525], [7.529, 0.477, 24.278], [7.201, 9.227, 22.464], [2.184, 4.464, 18.615], [5.167, 2.452, 17.138], [3.302, 9.023, 18.788], [9.97, 0.482, 24.227], [4.672, 9.233, 22.268], [5.027, 8.638, 15.268], [-0.017, 2.261, 20.07], [0.839, 3.977, 22.753], [2.278, 3.975, 24.28], [4.719, 7.481, 24.226], [8.675, 5.727, 23.853], [3.404, 0.273, 20.675], [7.529, 3.977, 24.282], [1.952, 2.227, 22.466], [9.798, 9.316, 20.161], [5.107, 5.63, 19.912], [0.717, 0.389, 20.658], [7.388, 2.259, 19.98], [5.759, 9.081, 18.078], [2.279, 0.476, 24.279], [6.585, 4.824, 11.232], [5.049, 0.879, 16.026], [8.835, 0.903, 20.031], [7.201, 2.228, 22.466], [3.424, 5.726, 23.854], [3.424, 9.225, 23.853], [6.089, 3.978, 22.755], [2.598, 8.535, 16.29], [9.768, 5.628, 20.111], [2.106, 0.154, 19.094], [1.951, 9.227, 22.465], [2.195, 2.338, 19.611], [5.612, 7.536, 20.541], [5.599, 6.122, 17.985], [0.774, 4.13, 20.562], [8.189, 8.833, 19.262], [5.888, 3.754, 20.615], [4.218, 3.616, 18.636], [0.479, 5.76, 18.513], [4.148, 2.123, 20.189], [0.838, 0.477, 22.754], [8.675, 2.227, 23.855], [9.97, 3.982, 24.224], [9.924, 2.234, 22.269], [8.001, 6.106, 19.375], [7.53, 7.477, 24.279], [0.839, 7.477, 22.751], [8.674, 9.227, 23.854], [2.279, 7.475, 24.278], [9.923, 9.236, 22.268], [9.922, 5.736, 22.268], [4.929, 9.427, 19.975], [0.081, 7.731, 16.192], [5.997, 0.707, 20.597], [1.334, 7.512, 17.568], [1.951, 5.725, 22.465], [4.245, 9.784, 16.839], [6.088, 7.477, 22.754], [0.64, 9.22, 18.64], [6.088, 0.476, 22.753], [8.884, 3.59, 19.996], [7.202, 5.726, 22.467], [9.97, 7.482, 24.224], [3.219, 5.675, 19.852], [3.424, 2.226, 23.855], [4.674, 2.232, 22.271], [4.719, 3.981, 24.226], [4.72, 0.478, 24.226], [4.672, 5.735, 22.27], [4.955, 3.918, 15.764], [2.64, 5.882, 17.181], [9.632, 2.79, 13.619], [8.516, 0.233, 17.047], [0.457, 1.374, 15.475], [6.042, 5.852, 14.189], [7.636, 1.175, 14.86], [5.568, 4.079, 13.386], [0.239, 1.608, 18.155], [6.879, 2.369, 18.114], [0.082, 7.472, 20.628], [7.344, 7.392, 12.462], [4.584, 6.039, 16.044], [7.414, 7.47, 17.888], [1.466, 6.368, 13.976], [1.255, 9.726, 14.986]]}, "run_times": ["melt and quench of 2 cells with the learned potential PET-MAD, 64 runs (160 atoms): 1,852 to 6,949 s each on 4 vCPUs (AMD EPYC, Intel Xeon).", "r²SCAN relaxation, 125 runs (160 atoms): 99 to 931 s each on 16 vCPUs (AMD EPYC, Intel Xeon).", "HSE06 single point, 3 runs (160 atoms): 389 to 431 s each on 16 vCPUs (AMD EPYC)."]}